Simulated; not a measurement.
{"film": "Ir", "face": "Ir(111)", "precursor": "Ir(EtCp)(CO)2", "co_reactants": ["H2O"], "abbreviations": {"EtCpH": "1-ethylcyclopentadiene, C7H10", "EtCp": "ethylcyclopentadienyl, C7H9"}, "about": "A calculated cycle of thermal atomic layer deposition (ALD), in growth on one face of the film itself, so it says nothing of nucleation on another material. Its values are calculated, and use a measurement only where they say so. The precursor and the process may never have been tried, and volatility wasn't calculated. * marks an adsorbed species, (g) a gas and (s) a solid. Formulas show which atoms are joined, and no multiple bonds.", "caveat": "In rev-vdW-DF2's tests of this slab with Cl, CO and an adatom, a finer k-mesh than the energies' moved an energy of adsorption by up to 0.02 eV (1.0%), a wider cell (where the site was the same) by 0.05 eV (2.3%), and more held layers by 0.06 eV (2.9%), where the percentages are of those energies' mean size.", "series": ["Thermal ALD on Ir(111) with H2O, in which the metal's precursor changes", "Thermal ALD on Ir(111) from Ir(EtCp)(CO)2, in which the co-reactant changes", "Thermal ALD from Ir(EtCp)(CO)2 and H2O, in which the film or its face changes"], "conditions": "Ir(EtCp)(CO)2 at 10 Pa for 2 s, then H2O at 100 Pa for 10 s, each followed by 5 s in vacuum.", "method": {"slab": "The slab was cut from the crystal at rev-vdW-DF2's lattice (a = 3.859 Å), and is 11.1 Å thick, with its lowest 67% of atoms held.", "dft": "Plane-wave PAW DFT in our DFT code. Each adsorbed fragment and each step was calculated alone on a slab about 11 to 14 Å wide. Learned potentials proposed poses and paths, and rev-vdW-DF2 gave the structures and the adsorbates' harmonic vibrations. r²SCAN+rVV10, optB88-vdW and RPBE are single points on those. optB88-vdW is close kin to rev-vdW-DF2, so their agreement shows little. RPBE has no dispersion, and can leave a molecule unbound on those structures, which acts as a false barrier to its landing, so its kinetics means little for bulky precursors.", "network": "The steps were listed by rule: the loss of each ligand, the scissions of small fragments, chosen transfers of H and of ligands, and the ways to volatile products. A step outside that list may be faster. A metal complex or silane that any of our cycles doses is taken only in the pose in which it lands, even where a step makes it on the face. Some have a form that is lower by 0.2 to about 2 eV, so such a step can be far too slow. A larger ligand breaks down only by the one or two routes that a rough search with the learned potential PET-MAD found easiest, and takes H in one order. That choice matters: for one Ru precursor, adding other cycles' carbon fragments cut the growth 7 to 600 times, and the precursor's own deposition thousands of times.", "rates": "Harmonic transition-state theory, on the adsorbates' own modes less a saddle's lowest, with those under 50 cm⁻¹ raised to that, and ideal gases with their full entropy. There's no tunnelling, and equivalent paths count once. Diffusion and a molecule's landing in its adsorbed state are assumed to have no barrier. An atom joins or leaves a solid, with no barrier, as a bare adatom. On a flat face a lone one usually lies well above the solid, so the last ligand may leave more easily at a real step or island. A metal atom can also do so with one of the face's O, as at a kink, and in a further run with one halogen. Either can give etching, which may or may not be real. Where DFT's layers of a compound film's own elements, or of Al or Zn, gather into islands, atoms also pass straight between those and the solids, which can speed etching as well as growth, though a step's values are a lone adatom's. Other atoms first have to leave theirs.", "simulation": "Our own mean-field rate equations, with 15 sites a nm² and nothing fitted to measurements, ran from the clean face for up to 100 cycles. Residues can go on building up for thousands, so even a growth that isn't marked as still changing may later fall, or stop. By-products never return, one with a metal, Si or B but no C or H leaves no faster than its vapour pressure in that functional allows (where it isn't also a reactant, and the calculated solids and 100 Pa of O2 can make it up; RPBE's is often many powers of ten above the others', and can give false etching), and the face keeps its structure. In a cycle, residues stay on top and block the face, and a solid that their chemical potentials favour is only noted. The precursor was also run by itself, on the steps that all its cycles on this face share, and once more with its metal's carbides, nitrides, oxides and phosphides free to grow and one atomic layer of the film within reach. Any carbon of its own can also become graphite, with no barrier, in a third such run, and in no other. In those three its own O, and its N except on a nitride, are crowded as its other fragments are. No other solid has a surface of its own, so the model can miss the growth of an oxide that ends a real window. The cycles ended sooner only where they repeated exactly, or were very slow to integrate. Any others are marked as still changing if their deposit varied by over 5% plus 0.005 atoms a nm² in the last 30, unless they swing. A swing's mean can depend on the time steps. Bare foreign adatoms that are under 1e-20 a site name no solid, unless the face also holds islands of them, or bare carbon chains.", "crowding": "A fragment's binding weakens as in DFT's layers of it, or of one with the same two or more atoms other than H, and steeply beyond the densest, which a small cell can make too sharp for a large ligand. Any other, and NH3, is raised by the layer's spreading pressure times its van der Waals footprint, and if it's volatile by at most its binding. Any attraction in DFT's layers is left out, unless single atoms gather into islands. A gas with a calculated vapour pressure counts as volatile above 1e-4 Pa, a sharp switch that can itself start or stop the growth. Only this cycle's own layers lend their curves, so another cycle on this face may crowd the same fragment differently. A molecule that may lie on top of the layer takes almost no room, so one that evaporates slowly can pile up past a layer. A metal complex's saddle is raised as its reactants are, and any other by the mean of its two sides. There are no hydrogen bonds between unlike species, so NH3 and H2O are hindered too much. In 5678 of our rev-vdW-DF2 calculations of a fragment or a saddle in a layer of another, made after this rule was chosen, the mean rise was 0.52 eV, and 0.80 eV by this rule, whose mean error was 0.50 eV (77% of the rises' mean size). 40% of those layers were of O, CO, Cl or F, and 75% on pure metals. A full layer can jam, since a step's products need their whole size in it, which can give a false lack of growth. Growth can be very sensitive to those sizes: making one residue 7% smaller cut one cycle's a hundredfold, and giving fragments that differ only in H their own sizes, in place of one, moved some onsets by over 200 K, in several functionals alike. The model also assumes that H crowds only H, that bare metal atoms crowd only each other, that a co-reactant's own O, N, halogen, Si, B, Al or Zn species crowd only each other (but for O beside a halide or oxide precursor), and that all the rest crowd each other. In DFT's layers those groups do crowd each other. The assumption stands in for a real layer's defects and for reactions on top of it, so the groups' amounts can add up to more than a real face holds. One further run has a single group. Where a layer was calculated in two cells, and its lone fragment binds more strongly in the wider one than in the narrower, that gain counts as part of the crowding here, also for the fragments that take its curve, and so isn't in the printed steps."}, "checks_against_measurements": ["This model missed our pass mark against published processes (70% of each outcome right, and temperatures within 50 K, better than guessing their median and 75% in order). So did an earlier version, whose cases guided its changes. It ran at its own doses, on flat faces, and is fitted to no case, but wasn't built blind to any. Growth counted, self-limited or not, at any temperature that the paper tried, unless one foreign solid stayed favoured. The figures are rev-vdW-DF2's. Its new cases are too few for a pass. Of 6 processes that grew the metal, it grew it in 3, but all of those are just old cases with one more dose. In 6 that grew an oxide or a nitride, it grew no metal, but nothing else either. For 7 precursors, its temperatures of decomposition were a mean 219 K from the published ones (42% of the absolute temperature; +162 K with its sign), or 120 K (23%; +40 K) if their carbon can become graphite, against 85 K for guessing their median. Many of the published ones are only upper bounds, and one is disputed. On the old cases, which are no test of the changes, it grew the metal in 19 of the 24 that did (RPBE in 4, and rev-vdW-DF2 in 2 if every adsorbate crowds every other), and wrongly in 3 of the 11 that didn't. It was off by 78 K (16%; +58 K) in 18 lowest reported temperatures of growth, against 47 K for guessing, and by 267 K (50%; +255 K) in 8 of decomposition, or 126 K (24%; +37 K) with graphite, against 86 K. Temperatures outside 50 to 650 °C count as those ends, and without graphite 9 of the 15 precursors didn't decompose below 650 °C. Most of the processes that grew the metal burn the ligands of Ru, Rh or Ir, and none confirms the model's growth from a chloride, or of a silicide or an aluminide.", "Against the tabulated enthalpies of 26 whole reactions of 12 precursors (halides, carbonyls and RuO₄), for each molecule of precursor, the mean absolute error was 1.57 eV (47% of the mean size) in rev-vdW-DF2, 1.59 (47%) in r²SCAN+rVV10, 1.94 (57%) in optB88-vdW and 1.76 (52%) in RPBE. Every one was too far uphill in every method, so the methods' spread doesn't show this error. VASP repeated three of them in all but RPBE, and was a further 0.05 to 0.36 eV uphill (2% to 13% of the error). In rev-vdW-DF2, 93 differences between them of over 0.3 eV (5.1 on average) were 15% off, and 95% had the right sign. So rev-vdW-DF2 missed our pass mark (0.5 eV and 15%). For 3 that burn two precursors' ligands, the mean absolute error was 5.53 eV (8.9% of the mean size) in rev-vdW-DF2, 4.46 (7.1%) in r²SCAN+rVV10, 5.67 (9.1%) in optB88-vdW and 4.88 (7.8%) in RPBE. So rev-vdW-DF2 missed our pass mark (the same).", "Against 15 barriers of small molecules on Ru, Rh, Ir and NiAl, derived from measurements (three are those of functionals that match molecular beams, one of them RPBE), the mean absolute error was 0.41 eV (46% of the mean size) in rev-vdW-DF2, 0.50 (55%) in r²SCAN+rVV10, 0.35 (39%) in optB88-vdW and 0.16 (18%) in RPBE. On average rev-vdW-DF2 put the 7 from the gas 0.56 eV (77%) too low, the 5 splittings on the surface 0.29 eV (31%) too low and the 3 recombinations 0.28 eV (22%) too high. In rev-vdW-DF2, 29 differences between them of over 0.2 eV (0.87 on average) were 58% off, and 86% had the right sign. So rev-vdW-DF2 missed our pass mark (0.2 eV and 25%, with differences under 50% off and 85% right in sign). RPBE met it. Trends between faces are barely tested. No measured case had a halogen, a precursor or a large ligand, or was on Mo or a silicide.", "Against 9 binding energies of H, O and small molecules on Ru, Rh and Ir, derived from measurements, the mean absolute error was 0.33 eV (29% of the mean size) in rev-vdW-DF2, 0.49 (43%) in r²SCAN+rVV10, 0.33 (29%) in optB88-vdW and 0.29 (25%) in RPBE. In rev-vdW-DF2, all of them were too strong. RPBE's error is mostly that of NH₃ and two alkanes, which it binds too weakly or not at all. In rev-vdW-DF2, 7 differences between them of over 0.2 eV (0.61 on average) were 25% off, and 100% had the right sign. So rev-vdW-DF2 missed our pass mark (0.2 eV and 25%, with differences under 50% off and 85% right in sign). Trends between faces are barely tested. No measured case had a halogen, a precursor or a large ligand, or was on Mo or a compound."], "this_network": {"fragments": 71, "steps": {"with a saddle": 95, "with no saddle on their lowest proposed path": 1, "with an estimated top": 2}, "layers": 11}, "how_steps_are_given": "Each functional's list is the reaction energy and the barrier (electronic, in eV), and log10 of the rate constant per second at 200, 300 and 400 °C. All are for the bare face, and count from reactants that lie apart, so crowding changes them. A rate is the constant times each reactant's coverage, and a landing's is for one site at its dose's pressure. The bonds and the prefactor are rev-vdW-DF2's, and the prefactor goes with the electronic barrier at 300 °C. The lists of fastest steps rank only scissions, chosen transfers and desorption, and not additions or most other reverse steps, which may be faster.", "cycle": {"simulation": "rev-vdW-DF2's at 375 °C", "outcome": "growth; the deposit rises steeply with a longer dose of Ir(EtCp)(CO)2, to several layers", "its last cycle's balance for each Ir atom, to two figures, without traces but with side reactions, which an endless supply of gas can make huge": "Ir(EtCp)(CO)2(g) + 2.2 H2O(g) → Ir(s) + 0.86 cyclo[C(CHCH3)CHCHCHCH](g) + 1.2 CO2(g) + 1.8 CO(g) + 3.2 H2(g)", "route": "One closed route along that cycle's net flows, for one unit of Ir. Others run beside it, so its net reaction needn't be the balance. On balance this route takes up no H2O.", "net": {"reaction": "Ir(EtCp)(CO)2(g) → Ir(s) + cyclo[C(CHCH3)CHCHCHCH](g) + 2 CO(g) + 1/2 H2(g)", "electronic energy, and free energy at 200, 300 and 400 °C with each gas at 1 bar, in eV": {"rev-vdW-DF2": [2.37, 0.34, -0.03, -0.39], "r²SCAN+rVV10": [2.62, 0.59, 0.22, -0.14], "optB88-vdW": [2.28, 0.25, -0.11, -0.48], "RPBE": [2.29, 0.26, -0.11, -0.47]}, "agreement": "The functionals disagree on the sign at 300 °C, where they differ by up to 0.33 eV, or 281% of its mean size.", "by_other_methods": {"about": "Enthalpy at 298 K, partly from measurement. The gases and the solid's free atoms are in each method, in Gaussians, with rev-vdW-DF2's vibrations. The atoms condense by their elements' measured enthalpies of sublimation (CRC Handbook, 2000), and a compound forms from its elements in rev-vdW-DF2. It has no spin–orbit coupling, whose lowering of a heavy atom would put deposition further downhill. No rate or simulation uses it. Against the tabulated enthalpies of 12 reductions of gaseous halides and oxides by H₂, the mean absolute error was 0.46 eV (20% of the mean size) in ωB97M-V, 0.55 (23%) in ωB97M(2) and 0.35 (15%) in CCSD(T). So ωB97M-V missed our pass mark (0.5 eV and 15%). On the 26 reactions by which the slabs' methods were checked, the mean absolute error was 0.72 eV (21% of the mean size) in ωB97M-V, 0.85 (25%) in ωB97M(2) and 0.32 (9.4%) in CCSD(T). On the 3 that burn ligands, the mean absolute error was 1.68 eV (2.7% of the mean size) in ωB97M-V, 1.68 (2.7%) in ωB97M(2) and 0.32 (2.1%) in CCSD(T) (on the 1 that gave a value). No scored case had Rh or Ir.", "enthalpy_at_25_°C_eV": {"CCSD(T)": 2.09, "ωB97M-V": 1.91, "ωB97M(2)": 2.76}}}, "doses": [{"dose": "Ir(EtCp)(CO)2", "sum": "Ir(EtCp)(CO)2(g) → Ir(s) + cyclo[C(CHCH3)CHCHCHCH](g) + 2 CO(g) + 1/2 H2(g)", "steps": [{"step": "Ir(EtCp)(CO)2(g) → Ir(EtCp)(CO)2*", "rev-vdW-DF2": [-3.63, 0.0, 3.6, 3.6, 3.6], "r²SCAN+rVV10": [-4.21, 0.0, 3.6, 3.6, 3.6], "optB88-vdW": [-3.58, 0.0, 3.6, 3.6, 3.6], "RPBE": [-1.08, 0.0, 3.6, 3.6, 3.6]}, {"step": "Ir(EtCp)(CO)2* → Ir(EtCp)(CO)* + CO*", "rev-vdW-DF2": [-0.57, 0.19, 10.5, 10.9, 11.3], "r²SCAN+rVV10": [-0.64, 0.17, 10.7, 11.2, 11.4], "optB88-vdW": [-0.61, 0.15, 11.0, 11.3, 11.6], "RPBE": [-1.18, 0.0, 13.0, 13.1, 13.1], "bonds_at_the_saddle": "Ir–C 2.38 Å", "log10_prefactor": 12.6}, {"step": "Ir(EtCp)(CO)* → Ir(EtCp)* + CO*", "rev-vdW-DF2": [-0.27, 0.07, 12.0, 12.1, 12.2], "r²SCAN+rVV10": [-0.31, 0.04, 12.3, 12.3, 12.4], "optB88-vdW": [-0.29, 0.05, 12.1, 12.2, 12.3], "RPBE": [-0.48, 0.05, 12.2, 12.3, 12.3], "bonds_at_the_saddle": "Ir–C 2.48 Å", "log10_prefactor": 12.7}, {"step": "Ir(EtCp)* → Ir(cyclo[C(CHCH3)CHCHCHCH])* + H*", "rev-vdW-DF2": [0.16, 0.78, 5.8, 7.0, 7.9], "r²SCAN+rVV10": [0.04, 0.83, 5.3, 6.6, 7.5], "optB88-vdW": [0.23, 0.81, 5.5, 6.8, 7.7], "RPBE": [0.61, 0.95, 4.0, 5.5, 6.6], "bonds_at_the_saddle": "C–H 1.87 Å", "log10_prefactor": 13.9}, {"step": "Ir(cyclo[C(CHCH3)CHCHCHCH])* → Ir* + cyclo[C(CHCH3)CHCHCHCH]*", "rev-vdW-DF2": [-0.03, 0.7, 2.7, 4.2], "r²SCAN+rVV10": [-0.05, 1.29, -0.6, 1.7, 3.3], "optB88-vdW": [0.04, 0.7, 2.7, 4.2], "RPBE": [0.49, -5.0, -2.0, 0.2], "bonds_at_the_saddle": "Ir–C 2.68 Å", "log10_prefactor": 13.0}, {"step": "cyclo[C(CHCH3)CHCHCHCH]* → cyclo[C(CHCH3)CHCHCHCH](g)", "rev-vdW-DF2": [3.68, 3.68, -19.0, -12.3, -7.5], "r²SCAN+rVV10": [4.26, 4.26, -25.1, -17.3, -11.8], "optB88-vdW": [3.48, 3.48, -16.8, -10.5, -6.0], "RPBE": [1.67, 1.67, 2.4, 5.4, 7.5], "log10_prefactor": 20.1}, {"step": "CO* → CO(g)", "times": "2", "rev-vdW-DF2": [2.18, 2.18, -6.5, -2.7, 0.0], "r²SCAN+rVV10": [2.43, 2.43, -9.2, -4.8, -1.8], "optB88-vdW": [2.13, 2.13, -6.0, -2.3, 0.4], "RPBE": [1.8, 1.8, -2.5, 0.7, 2.9], "log10_prefactor": 16.5}, {"step": "2 H* → H2*", "times": "1/2", "rev-vdW-DF2": [0.96, 1.01, 4.0, 6.0, 7.3], "r²SCAN+rVV10": [1.18, 1.19, 2.2, 4.4, 6.0], "optB88-vdW": [0.88, 0.95, 4.7, 6.5, 7.8], "RPBE": [0.77, 0.93, 4.9, 6.7, 7.9], "bonds_at_the_saddle": "H–H 0.76 Å", "log10_prefactor": 14.9}, {"step": "H2* → H2(g)", "times": "1/2", "rev-vdW-DF2": [0.05, 0.05, 11.1, 11.0, 11.0], "r²SCAN+rVV10": [0.06, 0.06, 11.0, 10.9, 10.9], "optB88-vdW": [0.06, 0.06, 11.0, 10.9, 10.9], "RPBE": [-0.02, 0.0, 11.8, 11.6, 11.5], "log10_prefactor": 11.4}, {"step": "Ir* → Ir(s)", "reaction_energy_eV": {"rev-vdW-DF2": -1.83, "r²SCAN+rVV10": -1.93, "optB88-vdW": -1.73, "RPBE": -1.72}}]}]}, "competing_reactions": {"fastest_steps_of_each_reactant_and_ligand": {"Ir(EtCp)(CO)2*": [{"step": "Ir(EtCp)(CO)2* → Ir(EtCp)(CO)* + CO*", "values": "as above"}, {"step": "Ir(EtCp)(CO)2* → Ir(CO)2* + (EtCp)*", "rev-vdW-DF2": [-0.22, 0.39, 9.1, 9.9, 10.4], "r²SCAN+rVV10": [-0.24, 0.41, 9.0, 9.7, 10.2], "optB88-vdW": [-0.21, 0.43, 8.7, 9.5, 10.0], "RPBE": [-0.48, 0.29, 10.2, 10.7, 11.1], "bonds_at_the_saddle": "Ir–C 2.39 Å", "log10_prefactor": 13.3}, {"step": "Ir(EtCp)(CO)2* → Ir(cyclo[C(CHCH3)CHCHCHCH])(CO)2* + H*", "rev-vdW-DF2": [-0.65, 0.57, 8.7, 9.5, 10.0], "r²SCAN+rVV10": [-0.85, 0.61, 8.2, 9.1, 9.7], "optB88-vdW": [-0.53, 0.59, 8.5, 9.3, 9.9], "RPBE": [-0.44, 0.62, 8.2, 9.0, 9.7], "bonds_at_the_saddle": "C–H 1.59 Å", "log10_prefactor": 14.5}, {"step": "Ir(EtCp)(CO)2* → Ir(EtCp)(CO)2(g)", "rev-vdW-DF2": [3.63, 3.63, -19.4, -12.6, -7.9], "r²SCAN+rVV10": [4.21, 4.21, -25.5, -17.7, -12.2], "optB88-vdW": [3.58, 3.58, -18.7, -12.1, -7.4], "RPBE": [1.08, 1.08, 7.8, 9.8, 11.2], "log10_prefactor": 19.4}], "H2O*": [{"step": "H2O* → H2O(g)", "rev-vdW-DF2": [0.53, 0.53, 10.0, 10.8, 11.3], "r²SCAN+rVV10": [0.7, 0.7, 8.2, 9.3, 10.1], "optB88-vdW": [0.52, 0.52, 10.1, 10.9, 11.4], "RPBE": [0.08, 0.08, 13.0, 13.1, 13.1], "log10_prefactor": 15.5}, {"step": "H2O* + O* → 2 OH*", "rev-vdW-DF2": [0.49, 0.49, 6.8, 7.7, 8.4], "r²SCAN+rVV10": [0.47, 0.47, 7.0, 7.9, 8.5], "optB88-vdW": [0.48, 0.48, 6.8, 7.8, 8.4], "RPBE": [0.58, 0.58, 5.8, 6.9, 7.7], "bonds_at_the_saddle": "O–H 1.23 Å, H–O 1.20 Å", "log10_prefactor": 12.0}, {"step": "H2O* → OH* + H*", "rev-vdW-DF2": [0.23, 0.79, 5.2, 6.3, 7.1], "r²SCAN+rVV10": [0.18, 0.86, 4.5, 5.7, 6.6], "optB88-vdW": [0.23, 0.81, 5.0, 6.2, 7.0], "RPBE": [0.38, 0.87, 4.4, 5.7, 6.6], "bonds_at_the_saddle": "O–H 1.48 Å", "log10_prefactor": 13.3}], "(EtCp)*": [{"step": "(EtCp)* → cyclo[C(CHCH3)CHCHCHCH]* + H*", "rev-vdW-DF2": [-0.56, 0.42, 9.7, 10.3, 10.8], "r²SCAN+rVV10": [-0.69, 0.35, 10.5, 10.9, 11.3], "optB88-vdW": [-0.5, 0.51, 8.7, 9.5, 10.0], "RPBE": [-0.36, 0.56, 8.2, 9.0, 9.7], "bonds_at_the_saddle": "C–H 1.39 Å", "log10_prefactor": 14.0}], "CO*": [{"step": "CO* → CO(g)", "values": "as above"}, {"step": "CO* → C* + O*", "rev-vdW-DF2": [1.25, 3.12, -20.5, -14.8, -10.8], "r²SCAN+rVV10": [1.18, 3.24, -21.8, -15.9, -11.8], "optB88-vdW": [1.36, 3.23, -21.7, -15.8, -11.7], "RPBE": [1.66, 3.49, -24.5, -18.1, -13.6], "bonds_at_the_saddle": "C–O 1.82 Å", "log10_prefactor": 12.6}]}, "the_precursor_alone": {"about": "One dose and purge of the precursor on the clean face at 400 °C, in rev-vdW-DF2's simulation.", "gases_given_off_less_taken_up_per_nm2": {"CO(g)": 47, "Ir(EtCp)(CO)2(g)": -23, "cyclo[C(CHCH3)CHCHCHCH](g)": 20, "H2(g)": 19, "C2H2(g)": 0.14}, "left_on_each_nm2": {"CCHCHCCHC*": 2.3, "CCHCHC(C)CHC*": 1.0}, "one_of_its_routes": "Ir(EtCp)(CO)2(g) → Ir(s) + cyclo[C(CHCH3)CHCHCHCH](g) + 2 CO(g) + 1/2 H2(g)", "steps": [{"step": "Ir(EtCp)(CO)2(g) → Ir(EtCp)(CO)2*", "values": "as above"}, {"step": "Ir(EtCp)(CO)2* → Ir(EtCp)(CO)* + CO*", "values": "as above"}, {"step": "Ir(EtCp)(CO)* → Ir(EtCp)* + CO*", "values": "as above"}, {"step": "Ir(EtCp)* → Ir(cyclo[C(CHCH3)CHCHCHCH])* + H*", "values": "as above"}, {"step": "Ir(cyclo[C(CHCH3)CHCHCHCH])* → Ir* + cyclo[C(CHCH3)CHCHCHCH]*", "values": "as above"}, {"step": "cyclo[C(CHCH3)CHCHCHCH]* → cyclo[C(CHCH3)CHCHCHCH](g)", "values": "as above"}, {"step": "CO* → CO(g)", "times": "2", "values": "as above"}, {"step": "2 H* → H2*", "times": "1/2", "values": "as above"}, {"step": "H2* → H2(g)", "times": "1/2", "values": "as above"}, {"step": "Ir* → Ir(s)", "values": "as above"}]}, "by_thermodynamics": {"about": "Each reactant's most favourable overall reaction by itself or with the film, whatever its rate, among the calculated solids and this network's gases, by rev-vdW-DF2's free energy at 300 °C.", "Ir(EtCp)(CO)2": {"reaction": "Ir(EtCp)(CO)2(g) → Ir(s) + 23/4 C(s) + CO2(g) + 9/4 CH4(g)", "electronic energy, and free energy at 200, 300 and 400 °C with each gas at 1 bar, in eV": {"rev-vdW-DF2": [-3.76, -4.97, -5.19, -5.4], "r²SCAN+rVV10": [-3.87, -5.07, -5.3, -5.51], "optB88-vdW": [-3.78, -4.99, -5.21, -5.42], "RPBE": [-2.79, -4.0, -4.22, -4.43]}, "agreement": "The functionals agree on the sign at 300 °C, where they differ by up to 1.08 eV, or 22% of its mean size."}, "H2O": "none"}, "decomposition_in_the_gas": {"method": "Single points in Gaussian bases in our DFT code, on PBE0-D3(BJ) structures, for the single steps that a search with the learned potential OrbMol-v2 found likeliest. Saddles have transition-state theory's rates, and bonds that break without one a ceiling, from rejoining at every collision. The rates are for 10 Pa of the vapour in 100 Pa of N2, and are forward ones alone, so less is lost where the products rejoin. Surfaces, chains and routes of several steps aren't counted, and can be far faster. Against 5 measured rates of silanes' and aluminium alkyls' eliminations at high pressure, the rates were off by a mean factor of 18.1 in ωB97M-V, 19.8 in PBE0-D3(BJ) and 86.0 in r²SCAN-D4. As free-energy barriers, in ωB97M-V, 8 differences between them of over 0.2 eV (0.68 on average) were 29% off, and 100% had the right sign. So ωB97M-V missed our pass mark (tenfold, with differences under 50% off and 85% right in sign). No transition metal's rate was checked, nor the slowing at low pressure. These rates aren't in the simulation.", "Ir(EtCp)(CO)2": {"fastest_at_400_°C": "Ir(EtCp)(CO)2 → Ir(EtCp)(CO) + CO", "doubts": ["Some of these results are doubtful; see the notes after them."], "log10 of a ceiling on the calculated channels' forward rate per second at 200, 300 and 400 °C": {"ωB97M-V": [-11.0, -5.8, -2.2], "PBE0-D3(BJ)": [-13.9, -8.2, -4.2], "r²SCAN-D4": [-14.0, -8.2, -4.2], "ωB97M(2)": [-13.7, -8.0, -4.0], "CCSD(T)": [-12.3, -6.9, -3.1]}, "notes_on_the_results": {"doubts": ["The fastest channel, Ir(EtCp)(CO)2 → Ir(EtCp)(CO) + CO, needs a change of spin, so its real rate may be lower by many powers of ten."]}}, "H2O": {"fastest_at_400_°C": "H2O → OH + H", "log10 of a ceiling on the calculated channels' forward rate per second at 200, 300 and 400 °C": {"ωB97M-V": [-45.4, -36.0, -29.4], "PBE0-D3(BJ)": [-44.1, -35.0, -28.5], "r²SCAN-D4": [-44.1, -34.9, -28.5], "ωB97M(2)": [-45.7, -36.3, -29.6], "CCSD(T)": [-45.7, -36.3, -29.6]}}}}, "simulated_growth": {"about": "Simulated every 25 °C. Growth is the metal's atoms a nm² in the last cycle, and counts from 0.15. It's unlimited, as in chemical vapour deposition, if it's over 30 or if a dose of the precursor by itself still deposits over a quarter as much after 200 to 1,900 s of it, on the shared steps, which lack any traps or routes that this cycle's add. That deposit may then still be changing, by tenfold or more. What one reactant deposits otherwise is named at about that share, and etching is a net loss of the metal. Such rates assume an endless supply of gas. Self-limited growth needn't be saturated, since the cycle may clear the residues that stop a reactant by itself. A window is where growth is self-limited, the metal's share of the deposit is within 9 at.% of the film's, the precursor doesn't go on depositing with its residues, and no foreign solid is named. One is named only if it's favoured at the end of every dose (in unlimited growth, of the precursor's), among the elements and the incomplete set of compounds, nearly all binary, that were calculated. The face also has to hold over one atom a nm² of each of its foreign elements, even if only in whole ligands, so a solid may be favoured within a window too. Of several, the one that gains most for each of its atoms is named, though another may be more stable. Where the cycles swing, and no solid passes that test in all of them, one that passes it in over half of them is named. Wherever growth passed those tests as self-limited, up to five cycles were also run with the precursor's dose 100 times as long, and likewise with that of any co-reactant with Al or Zn. The precursor's part of a deposit is its metal, and that co-reactant's is all the rest. Unless that part was then under 4.5 atoms a nm², or under 7.5 times the usual growth, whole runs followed with the dose 10 and 100 times as long, and one that swings gives its mean. A rise from one length to the next is steep if each usual dose's length adds over 0.15 atoms a nm², and over a quarter of the usual growth. Growth doesn't count as self-limited where that part passes 45 atoms a nm² (80 for the precursor on a metal, with a co-reactant of Si or B, or with one of Al or Zn where the precursor alone deposits under 0.15) with or after a steep rise, even if it then levels off. Where the hundredfold dose gave under 45, but over 13.5 and over 22.5 times the usual growth, a dose 1,000 times as long was run too, which counts only if its own rise is steep. All those runs start from the clean face, which a longer dose can poison sooner, so a rise can be missed. The amounts are given up to 400 °C, and not for the further runs. All four functionals put every checked deposition from a halide, a carbonyl or RuO4 too far uphill, by about half of its enthalpy's mean size, so a lack of growth, or etching, may be false even where they agree.", "doubt": "At 600 to 650 °C in r²SCAN+rVV10 the deposit rises in step with the precursor's dose, though the precursor alone deposits almost nothing. That run has only the shared steps, and may crowd the precursor's own O, N or Si differently, so either result may be false. As the precursor lands, a ligand already lets go of much of its hold on the metal, so its binding includes that, and its first barriers aren't those of the whole molecule. Whether a search finds such a form is partly chance, and can make similar precursors' binding differ by over 2 eV. The precursor's carbon has no sink in the model's main runs, so any that stays shuts the face, and limits the growth by assumption. A lack of deposition by the precursor alone, or a window's upper end, is therefore no sign that it's stable. In the other limit, if its carbon can also become graphite with no barrier, which may be too easy, the precursor alone first goes on depositing at 225 °C in rev-vdW-DF2. Only bare C atoms and chains become graphite, so any other fragments can jam the face, and delay that by over 100 K. Growth counts as self-limited at 250 to 325 and 400 to 575 °C in rev-vdW-DF2; 350 to 550 °C in r²SCAN+rVV10, though it's unlimited at a lower temperature. Only thresholds tell the two apart, so it may still rise in step with the dose. Whether rev-vdW-DF2 has a window rests on which adsorbates are assumed to crowd each other.", "rev-vdW-DF2": {"°C": [100, 150, 200, 250, 300, 350, 400], "Ir in a cycle": [0, 0, 0.075, 1.2, 1.8, 17, 24], "Ir from the precursor alone, with no sink for its carbon": [0, 0.0062, 0.027, 0.28, 0.052, 0, 0], "Ir from the precursor alone, if its residues can form solids, and its carbon graphite, with no barrier": [0, 0.0062, 0.029, 0.74, 1.4, 2.1, 43], "atoms a nm² in a cycle with longer doses of Ir(EtCp)(CO)2": {"250 °C, where a longer dose's amounts are still changing": {"times as long": [1, 10, 100], "Ir": [1.2, 3.5, 7.1]}, "275 °C, where a longer dose's amounts are still changing": {"times as long": [1, 10, 100], "Ir": [2.9, 5.5, 0]}, "300 °C, where a longer dose's amounts are still changing": {"times as long": [1, 10, 100], "Ir": [1.8, 2.4, 2.0]}, "350 °C": {"times as long": [1, 10, 100], "Ir": [17, 81, 260]}, "375 °C": {"times as long": [1, 10, 100], "Ir": [21, 79, 220]}, "400 °C": {"times as long": [1, 10, 100], "Ir": [24, 69, 200]}}, "still_changing_in_the_last_cycle": "200 to 225 and 275 to 325 °C", "earlier_cycles_that_did_grow_where_the_last_doesn't,_if_ten_or_more": {"200 °C": 28}, "C left in broken ligands by its first dose": [13, 20, 20, 20, 20, 20, 21], "at_200_°C_where_the_cycles_give_no_growth": {"left_on_each_nm2": {"O*": 5.4, "CCHCHC(C)CHC*": 2.9}, "most_limiting_step": "None was confirmed. Making Ir(cyclo[C(CHCH3)CHCHCHCH])* → Ir* + cyclo[C(CHCH3)CHCHCHCH]* ten times faster both ways raises the growth a few cycles later from 0.073 to 0.3, the most of 11 tried that pile up no residue, but that gain fades. Over the last 20 of 200 more cycles the mean growth is 0.075 with that haste, and 0.051 without. No other step was followed so long."}}, "r²SCAN+rVV10": {"outcomes": {"50 to 75 °C": "no growth of Ir", "100 to 250 °C": "no growth of Ir, with solid C favoured", "275 °C": "unlimited growth, with solid C favoured", "300 to 325 °C": "no growth of Ir, with solid C favoured", "350 to 550 °C": "self-limited growth", "575 to 650 °C": "growth; the deposit rises steeply with a longer dose of Ir(EtCp)(CO)2, to several layers"}, "°C": [100, 150, 200, 250, 300, 350, 400], "Ir in a cycle": [0, 0, 0, 0.04, 0.12, 8.3, 15], "Ir from the precursor alone, with no sink for its carbon": [0.0088, 0, 0, 0.018, 0.029, 0.014, 0], "Ir from the precursor alone, if its residues can form solids, and its carbon graphite, with no barrier": [0.0088, 0, 0, 0.03, 0.16, 8.4, 0.91], "still_changing_in_the_last_cycle": "275 to 300 °C", "earlier_cycles_that_did_grow_where_the_last_doesn't,_if_ten_or_more": {"300 °C": 80, "325 °C": 21}, "C left in broken ligands by its first dose": [13, 15, 20, 20, 20, 20, 21], "at_250_°C_where_the_cycles_give_no_growth": {"left_on_each_nm2": {"O*": 7.8, "CCHCHC(C)CHC*": 2.2, "CCHCHCCHC*": 0.9}, "most_limiting_step": "None was confirmed. Making CCHCHC(C)CHC* → CCHCHCCHC* + C* ten times faster both ways raises the growth a few cycles later from 0.04 to 0.16, the most of 20 tried that pile up no residue, but that gain fades. Over the last 20 of 200 more cycles the mean growth is 0.019 with that haste, and 0.033 without. No other step was followed so long."}}, "optB88-vdW": {"outcomes": {"50 °C": "no growth of Ir", "75 to 150 °C": "no growth of Ir, with solid C favoured", "175 to 650 °C": "unlimited growth, with solid C favoured"}, "°C": [100, 150, 200, 250, 300, 350, 400], "Ir in a cycle": [0, 0.078, 0.63, 7.7, 9.8, 220, 260], "Ir from the precursor alone, with no sink for its carbon": [0.026, 0.037, 0.37, 3.9, 9.9, 0, 0], "Ir from the precursor alone, if its residues can form solids, and its carbon graphite, with no barrier": [0.026, 0.037, 0.37, 4.9, 18, 210, 350], "still_changing_in_the_last_cycle": "50 and 275 to 300 °C", "earlier_cycles_that_did_grow_where_the_last_doesn't,_if_ten_or_more": {"75 °C": 20, "100 °C": 22, "125 °C": 14}, "C left in broken ligands by its first dose": [11, 17, 19, 19, 19, 20, 21], "at_150_°C_where_the_cycles_give_no_growth": {"left_on_each_nm2": {"O*": 5.1, "CCHCHC(C)CHC*": 2.8}, "most_limiting_step": "Ir(cyclo[C(CHCH3)CHCHCHCH])* → Ir* + cyclo[C(CHCH3)CHCHCHCH]*, in the dose and purge of Ir(EtCp)(CO)2. Made ten times faster both ways, it raises the growth a few cycles later from 0.078 to 0.15, the most of 12 tried that pile up no residue. Over the last 20 of 200 more cycles the mean growth is 0.12 with that haste, and 0.069 without. It makes a bare adatom, which real growth may not need."}}, "RPBE": {"outcomes": {"50 to 100 °C": "no growth of Ir", "125 to 275 °C": "no growth of Ir, with solid C favoured", "300 to 650 °C": "unlimited growth, with solid C favoured"}, "°C": [100, 150, 200, 250, 300, 350, 400], "Ir in a cycle": [0, 0, 0, 0.0066, 0.24, 2.0, 5.0], "Ir from the precursor alone, with no sink for its carbon": [0, 0, 0, 0, 0.078, 1.1, 4.4], "Ir from the precursor alone, if its residues can form solids, and its carbon graphite, with no barrier": [0, 0, 0, 0, 0.078, 1.1, 6.2], "C left in broken ligands by its first dose": [0, 0.056, 0.37, 1.6, 5.1, 6.5, 1.2], "at_275_°C_where_the_cycles_give_no_growth": {"left_on_each_nm2": {"Ir(EtCp)*": 1.5, "O*": 1.1, "Ir(cyclo[C(CHCH3)CHCHCHCH])*": 0.89}, "most_limiting_step": "Ir(cyclo[C(CHCH3)CHCHCHCH])* → Ir* + cyclo[C(CHCH3)CHCHCHCH]*, in the dose and purge of H2O. Made ten times faster both ways, it raises the growth a few cycles later from 0.048 to 0.27, the most of 10 tried that pile up no residue. Over the last 20 of 200 more cycles the mean growth is 0.26 with that haste, and 0.049 without. It makes a bare adatom, which real growth may not need."}}, "rev-vdW-DF2, if every adsorbate crowds every other": {"50 to 75 °C": "no growth of Ir", "100 °C": "unlimited growth", "125 to 175 °C": "unlimited growth, with solid C favoured", "200 °C": "no growth of Ir, with solid C favoured", "225 to 300 °C": "unlimited growth, with solid C favoured", "325 to 375 °C": "self-limited growth, with solid C favoured", "400 °C": "no growth of Ir, with solid C favoured", "425 to 450 °C": "growth, with solid C favoured; the deposit rises steeply with a longer dose of Ir(EtCp)(CO)2, to several layers", "475 to 650 °C": "unlimited growth, with solid C favoured"}}, "one_simulated_cycle": {"about": "Cycle 3 of rev-vdW-DF2's simulation at 375 °C, on each nm². Only the largest amounts are given.", "doses": [{"dose": "Ir(EtCp)(CO)2", "gases_given_off_less_taken_up": {"CO(g)": 37, "Ir(EtCp)(CO)2(g)": -21, "cyclo[C(CHCH3)CHCHCHCH](g)": 18, "H2(g)": 16, "CO2(g)": 4.9, "H2O(g)": 1.9, "C2H2(g)": 0.11}, "left_after_its_purge": {"CCHCHC(C)CHC*": 1.7, "CCHCHCCHC*": 1.4, "O*": 0.54}}, {"dose": "H2O", "gases_given_off_less_taken_up": {"H2(g)": 52, "H2O(g)": -48, "CO2(g)": 20, "CO(g)": 0.27}, "left_after_its_purge": {"O*": 7.4}}]}, "simulated_window_up_to_400_°C": {"rev-vdW-DF2": "400 °C", "r²SCAN+rVV10": "350 to 400 °C", "optB88-vdW": "none", "RPBE": "none", "agreement": "The functionals disagree on whether there is one.", "rev-vdW-DF2, if every adsorbate crowds every other": "none", "what the precursor's own deposition leaves of each window if its carbon can also become graphite with no barrier": {"rev-vdW-DF2": "none", "r²SCAN+rVV10": "400 °C"}, "caveat": "Within rev-vdW-DF2's window, a long dose of the precursor by itself favours solid C. It might go on decomposing on that solid, which the model can't show, so a real window may end far lower.", "solids_within_a_cycle": "At 375 °C rev-vdW-DF2 favours solid C after Ir(EtCp)(CO)2, by 1.01 eV an atom. The model keeps such atoms on top, for another dose to remove, so a real film may be less pure, or that solid.", "self-limited growth, without the window's other conditions": {"rev-vdW-DF2": "250 to 325 and 400 °C", "r²SCAN+rVV10": "350 to 400 °C", "optB88-vdW": "none", "RPBE": "none"}}}